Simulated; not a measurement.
{"formula": "Ti7MoN8", "space_group": "Fm-3m", "property": "orbital make-up of the electronic states", "method": {"name": "r²SCAN, with Löwdin's projections of the states", "program": "our DFT code", "known_error": "In our tests on 61 crystals, our DFT code and VASP agreed within 0.05 eV on a centre and 1 point on a share nine times in ten, but another choice of orbitals often changes a share by 10 to 60% of itself, and typically moves a centre by 0.1 eV, or by 0.3 for an early metal's d and 0.7 for a metal's p."}, "notes": ["Our DFT code projects the states on free atoms' orbitals, made orthogonal by Löwdin's method, and our own script averages over energy, so counts and shares are approximate.", "A shell's centre is the mean energy of the middle 80% of its filled states, over all its element's atoms, and its marks are the means around their 10% and 90% points. Its count includes its share of the bonds, so a formally empty shell has one too.", "What a shell has below the lowest energy that is counted, as in the 2s bands of N, O and F, is left out, so its count can be short.", "Energies are from the Fermi level, and states are counted down to −12 eV. A shell may have gaps between its marks, so its centre is a mean and needn't be a level. Weight in a distant band can pull a mark far out, and the centre too.", "Densities of states are of both spins, and are converged to about 5%, except beside narrow peaks and in dips. Those at the Fermi level are averaged over about 0.1 eV, so beside a steep edge they take in its tail.", "The rest of the states lies in shells that aren't named, such as most elements' outer s, or in no orbital, as between the atoms. Most metals' empty p shells aren't projected on, so their neighbours' counts and shares take in part of that weight."], "structure": {"cell": {"a": 8.484}, "sites": [["Ti", "4a", 0, 0, 0], ["Ti", "24d", 0, 0.25, 0.25], ["Mo", "4b", 0.5, 0.5, 0.5], ["N", "8c", 0.25, 0.25, 0.25], ["N", "24e", 0.2448, 0, 0]], "relaxed_in": "r²SCAN", "starting_structure": "an ordered model of a disordered alloy, made by putting other elements into a structure from the Materials Project or the Crystallography Open Database and relaxing it with the learned potential PET-OMat"}, "values": {"filled_shells": {"Ti 3d": {"electrons_per_atom": 2.4, "centre_eV": -4.19, "lower_mark_eV": -7.0, "upper_mark_eV": -0.4}, "Mo 4d": {"electrons_per_atom": 4.6, "centre_eV": -3.84, "lower_mark_eV": -7.3, "upper_mark_eV": -0.4}, "N 2p": {"electrons_per_atom": 4.2, "centre_eV": -5.7, "lower_mark_eV": -7.4, "upper_mark_eV": -3.6}}, "states_at_the_fermi_level_per_eV_per_atom": 0.4, "mean_states_per_eV_per_atom_in_ranges_from_the_fermi_level": {"−1.5 to 0 eV": 0.31, "−0.3 to 0 eV": 0.42, "0 to 0.3 eV": 0.41, "0 to 1.5 eV": 0.7}, "shares_at_the_fermi_level_percent": {"Ti 3d": 67, "Mo 4d": 16, "N 2p": 15, "the rest": 2}, "states_at_the_fermi_level_per_eV_per_atom_of_its_element": {"Ti 3d": 0.62, "Mo 4d": 1.03, "N 2p": 0.12}}, "ground_state": {"method": "r²SCAN", "program": "our DFT code", "energy_above_hull_meV_per_atom": 29, "magnetic_order": "none"}, "notes_on_the_results": {"notes": ["Within 1.5 eV of the Fermi level the density of states, per eV and atom and averaged over about 0.1 eV, is highest (1.30) at the upper end of that range. Within 1.5 eV of the Fermi level it is lowest (0.20) at the lower end of that range."]}, "run_times": {"this_property": ["Our DFT code, r²SCAN single point with density of states (16 atoms, 7×7×7 k-mesh, 14×14×14 k-mesh for the density of states): 8 s on 16 vCPUs (AMD EPYC)."]}}